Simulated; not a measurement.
{"formula": "Er2OS2", "space_group": "P2_1/c", "property": "band gap", "method": {"name": "HSE06, without phonons or spin–orbit coupling", "program": "our DFT code", "known_error": "In our tests on six semiconductors with 4f electrons in the core, HSE06's gap was narrower than the measured one, mostly an edge of absorption, by 0.35 eV on average and by up to 0.6."}, "notes": ["HSE06's band edges were sought on its k-mesh, at points where the ground state's bands lie at or near their edges, and where its own levels pointed to a narrower gap. So a place that symmetry doesn't fix is usually taken from those bands, and is only rough.", "Real 4f levels can lie within the gap, and absorb light below it.", "Coordinates of k are in the reciprocal axes of the conventional cell.", "The remaining notes are on the crystal's structure and ground state.", "Er is calculated as trivalent, with its 4f electrons held in the core, so their moment and levels are left out. Its PAW file is pslibrary's, regenerated with an added f projector that was set by agreement with VASP."], "values": {"band_gap_eV": 3.63, "gap_type": "indirect", "valence_top_at": "Γ", "conduction_bottom_at": "near k = (0.5, 0.33, 0)", "least_direct_gap_eV": 3.72, "least_direct_gap_at": "Γ"}, "structure": {"cell": {"a": 8.181, "b": 6.801, "c": 6.789, "beta": 99.55}, "sites": [["Er", "4e", 0.0753, 0.1453, 0.3236], ["Er", "4e", 0.3608, 0.5534, 0.2501], ["O", "4e", 0.1164, 0.087, 0.6499], ["S", "4e", 0.1809, 0.6321, 0.5786], ["S", "4e", 0.4242, 0.2227, 0.4694]], "relaxed_in": "r²SCAN", "starting_structure": "a calculated one from the Materials Project"}, "ground_state": {"method": "r²SCAN", "program": "our DFT code", "energy_above_hull_meV_per_atom": 16, "band_gap_eV": 3.03, "magnetic_order_without_4f_moments": "none"}, "run_times": {"this_property": ["Our DFT code, HSE06 single point with band energies, 2 runs (20 atoms, 18 k-points): 72 s (bands at 1 k-point) and 3.0 min (bands at 6 k-points) on 16 vCPUs (AMD EPYC)."]}}